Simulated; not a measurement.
{"defect": "a dangling bond on Ga, backed by three N", "passivant": "Zn in place of the Ga", "place": "0.8 Å into the GaN from interface 1, the Ga face, (0001), of GaN under Al₂SiO₅", "stack": "Al₂SiO₅ on GaN(0001)", "series": ["one dangling bond's passivants (at H165, a dangling bond on Ga, backed by three N) in a stack of Al₂SiO₅ on GaN(0001), by the passivant"], "model": "The clean cell has 275 atoms and is 11.5 × 11.5 Å in the plane. It repeats 13 Å of GaN and 11 Å of amorphous Al₂SiO₅, with no vacuum. The cell is a periodic stack of 13 Å of GaN(0001), at its own r²SCAN lattice in the plane, and 11 Å of amorphous Al₂SiO₅, of about 2.8 g/cm³. The channel's two faces have 14 Ga–O, 7 N–Al, 5 N–Si, 3 N–H and 1 Ga–H bonds. The film has just enough oxygen to close every shell. The learned potentials NEP89 and PET-MAD melted the film and cooled it over about 110 ps, with restraints that kept the faces' chosen bonds, the layers and a small dipole, and kept it from crystallising. It was chosen from several such quenches for a clean gap and a weak field in the channel, in r²SCAN. r²SCAN made and undid 12 defects in it, to let it settle, and relaxed its atoms and its period. A real interface has many local structures, and this is only one model.", "method": "Plane-wave PAW DFT in our DFT code, with waves that fade out about a cutoff of 510 eV and end at 561, the one k-point (¼, ¼, ¼) and 0.01 eV of Gaussian smearing. The meta-GGA r²SCAN and the screened hybrid HSE06 each relaxed all the atoms, at a fixed lattice. The learned potential PET-MAD, which knows no charge, relaxed 12 starts of the bare defect and 17 with the passivant, and proposed their forms. Rough neutral single points, and then the relaxed states' orbitals, suggested which charges could be stable with the Fermi level between about -0.8 and 4.8 eV on HSE06's scale below. No charge past ±4 was tried, nor past ±2 in a cell that differs from the clean one only by an O atom or an added H. r²SCAN relaxed the likeliest forms, and any that were built by rule, with the charge +1, 0 or −1 when bare and +2, +1 or 0 with the passivant. HSE06 relaxed the lowest of them, and further starts. Each charge's lowest state was then solved again with a free spin and a search for lower electronic states. A charge counts only if it stays at the defect, and its periodic images are removed by this study's own solution of Komsa and Pasquarello's model for layered dielectrics. The single points are only of the charges that HSE06 holds. So small a cell can't show a shallow level. A layer's band edges are calculated apart, in the same functional on a k-mesh, and lined up by the potential at its inner atoms. They are the bulk material's, and lack a thin layer's confinement, though a monolayer's are those of the lone sheet. A crystal's have r²SCAN's shift from spin–orbit coupling, which nothing else has, and a glass's lie in the tails of its bands. No energy has vibrations or temperature.", "known_errors": "Against 10 measured activation energies of H₂'s reaction with dangling bonds and of the H's loss, with zero-point terms, HSE06 was 0.35 eV off on average (16% of their size). That missed our marks, but beat predicting no change between like cases. The others' mean misses were: HISS 0.36 eV (17%), r²SCAN 0.39 eV (18%). At the Si and Ge of a channel, its barriers counted from H₂ in the gas were on average 0.33 eV too low (21%), and its energies to free an H atom 0.48 eV too high (18%). Some of the measured barriers count from H₂ dissolved in the oxide, which could move that first error by 0.1 eV (6%) either way. Those are all in Si, SiGe, SiC or SiO₂, and no other material's, passivant's or step's energy was checked. r²SCAN's anharmonic X–H stretches were on average 2.6% from 12 measured ones, some of them on free surfaces. That failed our check, as it did no better between like cases than predicting no change. Against 10 measured levels of dangling bonds at Si and SiC under SiO₂, HSE06 was 0.58 eV off on average (28% of the gap). That failed our check, as it did no better between like cases than predicting no change. On Si its +1/0 levels were on average 0.31 eV too low (28%), and its 0/−1 levels 0.13 eV too high (12%). On SiC those of a C adatom over a second-layer C, which may not be the measured centre, were 2.01 eV too high (62%). On the hollow site, which was tried afterwards, its +1/0 level was 0.43 eV too low (13%), and its 0/−1 level 0.92 eV too high (28%). Against 46 measured levels of main-group defects in bulk crystals, placed in the middle of such stacks' channels, HSE06 gave a value for 43, and was 0.13 eV off on average (7% of the gap). That missed our marks, but beat predicting no change between like cases. Against 24 measured levels of transition metals placed likewise, HSE06 was 0.18 eV off on average (13% of the gap). That passed our check. Against 9 measured levels in insulators, which are less surely assigned, HSE06 gave a value for 7, and was 0.54 eV off on average (8% of the insulator's calculated gap), mostly too low. That missed our marks, but beat predicting no change between like cases. Against 36 measured valence offsets at insulators, HSE06 was 0.73 eV off on average (36% of their size), mostly too low. That missed our marks, but beat predicting no change between like cases. HSE06's isotropic hyperfine couplings were a median of 22% from 9 measured ones. That missed our marks, but beat predicting no change between like cases. A 4×4 k-mesh moved r²SCAN's formation energies of seven defects by up to 0.03 eV (about 1%) in a stack on Si that is 12 Å wide, and a Si vacancy's by 0.18 eV (about 5%) in one of 11 Å. The search for forms had one round unless the method says two, and it can miss a lower one, above all in a glass. After one round, a harder search put some charge over 0.1 eV lower in r²SCAN in 18 of 70 random defects, by 0.55 eV on average (19% of those formation energies) and up to 1.3. After two, a third round did so in 8 of 50 others, by 0.47 eV on average (23% of those formation energies) and up to 1.0. A state with fewer than two unpaired electrons had our DFT code's light search for lower electronic states, and its standard one lowered none of 180 such states. In 139 defects, VASP's r²SCAN levels on the same structures differed by 0.02 eV on average (0.8% of the first layer's HSE06 gap). In 73 cases drawn at random, a wider search from another seed found a passivated form over 0.1 eV lower in r²SCAN for 21, by up to 3.44 eV (74% of its binding energy). In 69 cases, VASP's r²SCAN binding energy on the same structures differed by 0.03 eV on average (0.5%).", "notes": ["Bare: At a level outside the gap of GaN, one of the two charges would in time give its carrier to those bands. It stays at the defect here, since this thin cell's gap is wider or its own atoms hold it.", "With the passivant: Other charges were tried only in r²SCAN, which gave none that HSE06 took up. This cell can't show a shallow level."], "conventions": "Edges, levels and orbitals count from each functional's own valence edge of GaN, where that layer comes nearest to the bare defect. A built-in field makes that edge vary with depth, which moves any energy that changes the charge. A binding energy is what it takes to remove the passivant, and a reaction energy is negative where passivation gives energy off. A solid element has its r²SCAN structure, a dense k-mesh, and no spin unless it's Cr, Mn, Fe, Co or Ni. A hybrid's energy for a metal is a doubtful zero, as the program often warned there of an unstable state, and its search lowered Co and Ni by 0.1 to 0.3 eV an atom. An energy at an edge or at mid-gap has the Fermi level there in GaN, and each defect in its lowest held charge. Atoms keep their numbers in the clean stack, added ones follow those, and z runs across the layers. Each near atom is at its periodic image nearest the defect, so a bond may cross the cell's edge. An IAO charge is an atom's charge in our DFT code's intrinsic atomic orbitals.", "band_edges_eV": {"HSE06": {"GaN": {"valence": 0.0, "conduction": 3.21}, "amorphous Al₂SiO₅": {"valence": -0.78, "conduction": 4.93}}, "HISS": {"GaN": {"valence": 0.0, "conduction": 4.06}, "amorphous Al₂SiO₅": {"valence": -1.03, "conduction": 5.73}}, "TASK": {"GaN": {"valence": 0.0, "conduction": 3.11}, "amorphous Al₂SiO₅": {"valence": -0.62, "conduction": 5.9}}, "r²SCAN": {"GaN": {"valence": 0.0, "conduction": 2.36}, "amorphous Al₂SiO₅": {"valence": -0.51, "conduction": 4.11}}, "G₀W₀ from HSE06, in the bulk crystal, on HSE06's scale, with no like correction to the defect's levels": {"known_error": "G₀W₀'s edges aren't shown to be better than the hybrids'. It has no vertex terms or vibrations, its gap of Si is 1.41 eV, or 26% over the 1.12 measured at room temperature, and a start from r²SCAN made seven crystals' gaps 6 to 15% narrower.", "GaN": {"valence": -0.8, "conduction": 3.11}}}, "reaction_energy_at_mid-gap_eV": {"exchanging atoms with hcp Zn and α-Ga": {"HSE06": 0.54, "HISS": 0.52, "r²SCAN": 0.4}}, "effect on the gap of GaN": {"bare, it has a deep level in the gap; with the passivant, it is neutral across the gap": ["HSE06", "HISS", "r²SCAN"]}, "lowest_held_charges_as_the_Fermi_level_rises_through_that_gap": {"bare": {"HSE06": ["+1", "0"], "HISS": ["+1", "0"], "TASK": ["+1", "0"], "r²SCAN": ["+1", "0"]}, "passivated": {"HSE06": ["0"], "HISS": ["0"], "r²SCAN": ["0"]}}, "charge_transition_levels_eV": {"bare": {"+1/0": {"HSE06": 2.92, "HISS": 3.4, "TASK": 2.41, "r²SCAN": 2.23}, "0/−1": {"HSE06": 3.53, "HISS": 4.13, "TASK": 3.28, "r²SCAN": 2.9}}, "passivated": "No deep level was found."}, "agreement_of_the_functionals": {"all_give_the_reaction_with_the_elements_one_sign": true, "all_give_one_effect_on_the_gap": true}, "bare_at_mid-gap_in_HSE06": [{"charge": "+1", "net_spin_moment_mu_B": 0, "atoms": [{"atom": "Ga150", "bonds_angstrom": {"N132": 1.87, "N135": 1.879, "N134": 1.885}, "bond_angles_degrees": [117.0, 117.3, 118.8], "iao_charge": 0.95, "iao_charge_in_the_clean_stack": 0.69}], "largest_move_of_a_host_atom_angstrom": {"within 5 Å": 0.34, "beyond": 0.14}, "included_correction_for_periodic_images_eV": 0.12}], "passivated_in_HSE06": [{"charge": "0", "net_spin_moment_mu_B": 0, "atoms": [{"atom": "Zn276", "bonds_angstrom": {"N132": 1.948, "N135": 1.959, "N134": 1.963}, "bond_angles_degrees": [115.0, 115.3, 117.4], "iao_charge": 1.46}], "new_bonds_angstrom": {"N132–Zn276": 1.95, "N134–Zn276": 1.96, "N135–Zn276": 1.96}, "largest_move_of_a_host_atom_angstrom": {"within 5 Å": 0.23, "beyond": 0.12}, "included_correction_for_periodic_images_eV": 0.0, "near_atoms_angstrom": {"Zn276": [0.0, 0.0, 0.0], "N132": [-1.82, -0.53, -0.44], "N135": [0.43, 1.87, -0.39], "N134": [1.43, -1.29, -0.38], "N105": [0.03, 0.01, -2.98], "Ga120": [0.46, 1.81, -2.35], "Ga119": [1.38, -1.26, -2.35], "Ga117": [-1.76, -0.51, -2.38], "Ga147": [-3.07, 0.81, 0.13], "Ga146": [-2.18, -2.32, 0.12], "Ga136": [2.16, 2.34, 0.26], "Ga149": [0.93, -3.06, 0.09], "O175": [-0.72, 0.9, 3.03], "Ga144": [-0.9, 3.12, 0.17], "Ga139": [3.19, -0.77, 0.18], "N131": [-0.82, -3.54, -0.53], "N125": [3.56, 1.08, -0.29]}}], "charges_tried_and_not_held_with_the_passivant": {"r²SCAN": {"+2": "a hole lay in the stack's own filled states, wholly or in part", "+1": "a hole lay in the stack's own filled states, wholly or in part"}}, "run_times": ["r²SCAN relaxation in our DFT code, 5 runs (274 to 275 atoms): 86 to 180 s each on 16 vCPUs (AMD EPYC).", "search of the defect's forms with the learned potential PET-MAD, 2 runs (274 atoms): 142 to 169 s each on 16 vCPUs (AMD EPYC).", "r²SCAN single point with a search for lower states in our DFT code, 4 runs (274 to 275 atoms): 134 to 217 s each on 16 vCPUs (AMD EPYC).", "r²SCAN rough single points on the proposed forms in our DFT code, 4 runs (274 atoms): 28 to 385 s each on 16 vCPUs (AMD EPYC, AMD EPYC 9755, Intel Xeon Platinum 8175M).", "HSE06 relaxation in our DFT code (275 atoms): 426 s on 16 vCPUs (AMD EPYC).", "HSE06 single point with a search for lower states in our DFT code, 4 runs (274 to 275 atoms): 37 to 43 s each on one H200.", "HSE06 relaxation in our DFT code, 3 runs (274 atoms): 17 to 25 s each on one H200.", "HISS single point with a search for lower states in our DFT code, 2 runs (274 atoms): 55 to 69 s each on one H200.", "HISS single point with a search for lower states in our DFT code, 3 runs (274 to 275 atoms): 59 to 75 s each on one H100.", "TASK single point with a search for lower states in our DFT code, 4 runs (274 to 275 atoms): 131 to 207 s each on 16 vCPUs (AMD EPYC).", "r²SCAN relaxation in our DFT code, 6 runs (274 atoms): 13 to 32 s each on one H100.", "r²SCAN single point with a search for lower states in our DFT code (274 atoms): 13 s on one H100.", "HSE06 relaxation in our DFT code (274 atoms): 17 s on one H100.", "HSE06 single point with a search for lower states in our DFT code (274 atoms): 47 s on one H100."]}